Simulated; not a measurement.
{"formula": "Sc2Pt4Al3", "space_group": "Cmce", "property": "electric field gradients and quadrupole couplings", "method": {"name": "r²SCAN", "program": "dft", "known_error": "These runs use's own PAW data, which differ from the ground state's."}, "notes": ["The gradients are for atoms at rest. Vzz is the tensor's principal value of largest size. A coupling is the size of eQVzz/h, for the isotope's tabulated quadrupole moment Q (Stone, IAEA, INDC(NDS)-0833, 2021). A site's number counts its element's sites in the structure's order.", "Spin–orbit coupling is left out, which can move the gradients at and beside Pt. In our tests it moved some heavy elements' by next to nothing, and Bi's in Bi₂Se₃ by over half."], "caution": "Some of these results are doubtful; see the notes after them.", "structure": {"cell": {"a": 5.43, "b": 14.726, "c": 7.443}, "sites": [["Sc", "8f", 0, 0.1014, 0.4057], ["Pt", "8e", 0.25, 0.4397, 0.25], ["Pt", "8f", 0, 0.1797, 0.0273], ["Al", "4a", 0, 0, 0], ["Al", "8e", 0.25, 0.2679, 0.25]], "relaxed_in": "r²SCAN", "starting_structure": "a calculated one from the Alexandria database"}, "values": {"sites": {"Sc": {"Vzz_1e21_V_per_m2": 1.43, "asymmetry": 0.89, "isotope": "45Sc", "quadrupole_coupling_size_MHz": 7.63, "highest_NQR_line_MHz": 1.5}, "Pt1": {"Vzz_1e21_V_per_m2": -22.4, "asymmetry": 0.06, "Vzz_axis": "towards a neighbouring Pt"}, "Pt2": {"Vzz_1e21_V_per_m2": -16.8, "asymmetry": 0.32, "Vzz_axis": "along c"}, "Al1": {"Vzz_1e21_V_per_m2": -2.69, "asymmetry": 0.86, "isotope": "27Al", "quadrupole_coupling_size_MHz": 9.55, "highest_NQR_line_MHz": 2.58}, "Al2": {"Vzz_1e21_V_per_m2": 1.41, "asymmetry": 0.89, "isotope": "27Al", "quadrupole_coupling_size_MHz": 5.0, "highest_NQR_line_MHz": 1.35}}}, "ground_state": {"method": "r²SCAN", "program": "dft", "energy_above_hull_meV_per_atom": 31, "magnetic_order": "none"}, "notes_on_the_results": {"notes": ["By Löwdin's projections in the DFT code, Pt1's d orbitals hold 9.04 electrons, and dxy + dx²−y² − (dxz + dyz)/2 − dz² is +0.05, with z along the axis of Vzz; Pt2's d orbitals hold 9.05 electrons, and dxy + dx²−y² − (dxz + dyz)/2 − dz² is +0.08, with z along the axis of Vzz. These counts move charge from anions to cations, so they compare only between sites with like neighbours, and to about 0.03 electron. A positive imbalance makes Vzz more positive, but uneven p orbitals, which aren't counted, often outweigh it.", "The gradient at Pt1 and Pt2 is what is left of large parts that cancel.", "At Sc, Al1 and Al2, a coarser mesh of k-points may change the gradient by up to a quarter, or by 0.04 × 10²¹ V/m² where it is small.", "We haven't compared a gradient at Pt1 and Pt2 with measurement, so the known error doesn't cover it.", "Where the asymmetry is near 1, Vzz's sign and axis say little."]}, "run_times": {"this_property": ["r²SCAN single point with electric field gradients (18 atoms, 648 k-points): 2.2 min on 4 vCPUs (Intel Xeon).", "r²SCAN single point with electric field gradients on a coarser k-mesh as a check (18 atoms, 320 k-points): 66 s on 4 vCPUs (Intel Xeon).", "r²SCAN single point (18 atoms, 320 k-points): 23 s on 16 vCPUs (AMD EPYC).", "Together these used 19 vCPU-minutes."]}}